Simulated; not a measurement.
{"series": "A molecule breaks one of a surface atom's bonds (the proton's relay: none; the surface: α-cristobalite SiO₂(101) with 4.9 Si–H per nm²; the site: 1; the bond: to H; the atom's end groups: H; the atom's bonds to the solid: 3)", "what_changes": "the etchant", "about": "These values are gathered from the members' own records, and the series may have further members that aren't given here. A pair of members is compared in the methods that have both. The methods disagree on it if two put it in opposite orders, each by more than any stated margin, and it's otherwise too close to tell if one is within that margin. Signs are counted likewise. A percentage is null where the mean size is within the margin. Agreement between methods doesn't show that they're right.", "quantities": [{"quantity": "the barrier from the lowest earlier minimum on the surface to the saddle, in eV", "methods_and_checks": ["Plane-wave PAW DFT on slabs in VASP 6.6.1, with no zero-point terms. A learned potential proposed the structures, r²SCAN+rVV10 converged them, and any other method is a single point on those. Where 17 saddles from the same search were set against experiments, mostly for small molecules on silicon and metals, r²SCAN+rVV10's energy from the gas was off by 0.38 eV on average (70% of their mean size), and too low in 16. Against seven measured activation energies of eliminations from silanes, halodisilanes and germanes in the gas, r²SCAN+rVV10 with zero-point terms was off by 0.18 eV on average (8%), and missed our mark on the changes between like reactions (0.28 eV off, or about 100% of their mean size). On those molecules ωB97M-V (7%) and CCSD(T) (5%) met our marks. The highest step of one atom's removal didn't predict the measured activation energies of eight whole etches of Si and SiO₂, and missed our mark. Three of those, all by halogens or their atoms, had a stage for which no path to a stable product was found, and the other five were off by 0.8 eV on average (about 80%). These checks, and any counts of repeated searches, are from calculations in our DFT code, another code. The quickest 26 of 28 steps that were searched afresh in both codes had the same sort of outcome, though in one a search found only a part of the path. Their r²SCAN+rVV10 barriers and other energies differed by a mean 0.018 eV (under 2%), and by at most 0.05 eV but for two reaction energies (0.13 and 0.28 eV), whose searches probably found different products. The other 2 weren't compared. RPBE has no dispersion term, so can put a state that dispersion binds, as it does a large adsorbed molecule, far too high. The methods' agreement is therefore also counted without it. A value “on a cluster” is a hybrid's on the slab, corrected to the named method on a cluster that is cut from it, and so isn't independent of that hybrid's."], "members": [{"member": "HCl", "r²SCAN+rVV10": 1.7, "CCSD(T) on a cluster": 2.03, "HSE06-D3(BJ)": 1.78, "rev-vdW-DF2": 1.7, "RPBE": 1.85, "ωB97M-V on a cluster": 1.92}, {"member": "HF", "r²SCAN+rVV10": 1.48, "CCSD(T) on a cluster": 1.74, "HSE06-D3(BJ)": 1.59, "rev-vdW-DF2": 1.48, "RPBE": 1.57, "ωB97M-V on a cluster": 1.61}, {"member": "H₂O", "r²SCAN+rVV10": 1.6, "CCSD(T) on a cluster": 1.81, "HSE06-D3(BJ)": 1.64, "rev-vdW-DF2": 1.56, "RPBE": 1.67, "ωB97M-V on a cluster": 1.69}], "agreement": {"margin": 0.03, "all methods but CCSD(T) on a cluster and RPBE and ωB97M-V on a cluster": {"on_each_member's_sign": {"agree": 3, "disagree": 0}, "on_each_pair's_order": {"agree": 3, "disagree": 0}}, "all methods": {"on_each_member's_sign": {"agree": 3, "disagree": 0}, "on_each_pair's_order": {"agree": 3, "disagree": 0}}, "HSE06-D3(BJ) against r²SCAN+rVV10": {"on_each_member's_sign": {"agree": 3, "disagree": 0}, "on_each_pair's_order": {"agree": 3, "disagree": 0}, "mean_difference": 0.0767, "mean_absolute_difference_as_percent_of_the_mean_size": 4.8, "mean_absolute_difference_in_changes_between_members_as_percent_of_their_mean_size": 31.8}, "rev-vdW-DF2 against r²SCAN+rVV10": {"on_each_member's_sign": {"agree": 3, "disagree": 0}, "on_each_pair's_order": {"agree": 3, "disagree": 0}, "mean_difference": -0.0133, "mean_absolute_difference_as_percent_of_the_mean_size": 0.8, "mean_absolute_difference_in_changes_between_members_as_percent_of_their_mean_size": 18.2}, "CCSD(T) on a cluster against r²SCAN+rVV10": {"on_each_member's_sign": {"agree": 3, "disagree": 0}, "on_each_pair's_order": {"agree": 3, "disagree": 0}, "mean_difference": 0.267, "mean_absolute_difference_as_percent_of_the_mean_size": 16.7, "mean_absolute_difference_in_changes_between_members_as_percent_of_their_mean_size": 54.5}, "RPBE against r²SCAN+rVV10": {"on_each_member's_sign": {"agree": 3, "disagree": 0}, "on_each_pair's_order": {"agree": 3, "disagree": 0}, "mean_difference": 0.103, "mean_absolute_difference_as_percent_of_the_mean_size": 6.5, "mean_absolute_difference_in_changes_between_members_as_percent_of_their_mean_size": 36.4}, "ωB97M-V on a cluster against r²SCAN+rVV10": {"on_each_member's_sign": {"agree": 3, "disagree": 0}, "on_each_pair's_order": {"agree": 3, "disagree": 0}, "mean_difference": 0.147, "mean_absolute_difference_as_percent_of_the_mean_size": 9.2, "mean_absolute_difference_in_changes_between_members_as_percent_of_their_mean_size": 59.1}}}, {"quantity": "the largest rise on the whole way from the reactants to the products, any desorption included, in eV", "methods_and_checks": ["Plane-wave PAW DFT on slabs in VASP 6.6.1, with no zero-point terms. A learned potential proposed the structures, r²SCAN+rVV10 converged them, and any other method is a single point on those. Where 17 saddles from the same search were set against experiments, mostly for small molecules on silicon and metals, r²SCAN+rVV10's energy from the gas was off by 0.38 eV on average (70% of their mean size), and too low in 16. Against seven measured activation energies of eliminations from silanes, halodisilanes and germanes in the gas, r²SCAN+rVV10 with zero-point terms was off by 0.18 eV on average (8%), and missed our mark on the changes between like reactions (0.28 eV off, or about 100% of their mean size). On those molecules ωB97M-V (7%) and CCSD(T) (5%) met our marks. The highest step of one atom's removal didn't predict the measured activation energies of eight whole etches of Si and SiO₂, and missed our mark. Three of those, all by halogens or their atoms, had a stage for which no path to a stable product was found, and the other five were off by 0.8 eV on average (about 80%). These checks, and any counts of repeated searches, are from calculations in our DFT code, another code. The quickest 26 of 28 steps that were searched afresh in both codes had the same sort of outcome, though in one a search found only a part of the path. Their r²SCAN+rVV10 barriers and other energies differed by a mean 0.018 eV (under 2%), and by at most 0.05 eV but for two reaction energies (0.13 and 0.28 eV), whose searches probably found different products. The other 2 weren't compared. RPBE has no dispersion term, so can put a state that dispersion binds, as it does a large adsorbed molecule, far too high. The methods' agreement is therefore also counted without it. A value “on a cluster” is a hybrid's on the slab, corrected to the named method on a cluster that is cut from it, and so isn't independent of that hybrid's."], "members": [{"member": "HCl", "r²SCAN+rVV10": 1.7, "CCSD(T) on a cluster": 2.03, "HSE06-D3(BJ)": 1.78, "rev-vdW-DF2": 1.7, "RPBE": 1.92, "ωB97M-V on a cluster": 1.92}, {"member": "HF", "r²SCAN+rVV10": 1.48, "CCSD(T) on a cluster": 1.74, "HSE06-D3(BJ)": 1.59, "rev-vdW-DF2": 1.48, "RPBE": 1.57, "ωB97M-V on a cluster": 1.61}, {"member": "H₂O", "r²SCAN+rVV10": 1.6, "CCSD(T) on a cluster": 1.81, "HSE06-D3(BJ)": 1.64, "rev-vdW-DF2": 1.56, "RPBE": 1.74, "ωB97M-V on a cluster": 1.69}], "agreement": {"margin": 0.03, "all methods but CCSD(T) on a cluster and RPBE and ωB97M-V on a cluster": {"on_each_member's_sign": {"agree": 3, "disagree": 0}, "on_each_pair's_order": {"agree": 3, "disagree": 0}}, "all methods": {"on_each_member's_sign": {"agree": 3, "disagree": 0}, "on_each_pair's_order": {"agree": 3, "disagree": 0}}, "HSE06-D3(BJ) against r²SCAN+rVV10": {"on_each_member's_sign": {"agree": 3, "disagree": 0}, "on_each_pair's_order": {"agree": 3, "disagree": 0}, "mean_difference": 0.0767, "mean_absolute_difference_as_percent_of_the_mean_size": 4.8, "mean_absolute_difference_in_changes_between_members_as_percent_of_their_mean_size": 31.8}, "rev-vdW-DF2 against r²SCAN+rVV10": {"on_each_member's_sign": {"agree": 3, "disagree": 0}, "on_each_pair's_order": {"agree": 3, "disagree": 0}, "mean_difference": -0.0133, "mean_absolute_difference_as_percent_of_the_mean_size": 0.8, "mean_absolute_difference_in_changes_between_members_as_percent_of_their_mean_size": 18.2}, "CCSD(T) on a cluster against r²SCAN+rVV10": {"on_each_member's_sign": {"agree": 3, "disagree": 0}, "on_each_pair's_order": {"agree": 3, "disagree": 0}, "mean_difference": 0.267, "mean_absolute_difference_as_percent_of_the_mean_size": 16.7, "mean_absolute_difference_in_changes_between_members_as_percent_of_their_mean_size": 54.5}, "RPBE against r²SCAN+rVV10": {"on_each_member's_sign": {"agree": 3, "disagree": 0}, "on_each_pair's_order": {"agree": 3, "disagree": 0}, "mean_difference": 0.15, "mean_absolute_difference_as_percent_of_the_mean_size": 9.4, "mean_absolute_difference_in_changes_between_members_as_percent_of_their_mean_size": 59.1}, "ωB97M-V on a cluster against r²SCAN+rVV10": {"on_each_member's_sign": {"agree": 3, "disagree": 0}, "on_each_pair's_order": {"agree": 3, "disagree": 0}, "mean_difference": 0.147, "mean_absolute_difference_as_percent_of_the_mean_size": 9.2, "mean_absolute_difference_in_changes_between_members_as_percent_of_their_mean_size": 59.1}}}, {"quantity": "the saddle's energy from the gas, in eV", "methods_and_checks": ["Plane-wave PAW DFT on slabs in VASP 6.6.1, with no zero-point terms. A learned potential proposed the structures, r²SCAN+rVV10 converged them, and any other method is a single point on those. Where 17 saddles from the same search were set against experiments, mostly for small molecules on silicon and metals, r²SCAN+rVV10's energy from the gas was off by 0.38 eV on average (70% of their mean size), and too low in 16. Against seven measured activation energies of eliminations from silanes, halodisilanes and germanes in the gas, r²SCAN+rVV10 with zero-point terms was off by 0.18 eV on average (8%), and missed our mark on the changes between like reactions (0.28 eV off, or about 100% of their mean size). On those molecules ωB97M-V (7%) and CCSD(T) (5%) met our marks. The highest step of one atom's removal didn't predict the measured activation energies of eight whole etches of Si and SiO₂, and missed our mark. Three of those, all by halogens or their atoms, had a stage for which no path to a stable product was found, and the other five were off by 0.8 eV on average (about 80%). These checks, and any counts of repeated searches, are from calculations in our DFT code, another code. The quickest 26 of 28 steps that were searched afresh in both codes had the same sort of outcome, though in one a search found only a part of the path. Their r²SCAN+rVV10 barriers and other energies differed by a mean 0.018 eV (under 2%), and by at most 0.05 eV but for two reaction energies (0.13 and 0.28 eV), whose searches probably found different products. The other 2 weren't compared. RPBE has no dispersion term, so can put a state that dispersion binds, as it does a large adsorbed molecule, far too high. The methods' agreement is therefore also counted without it. A value “on a cluster” is a hybrid's on the slab, corrected to the named method on a cluster that is cut from it, and so isn't independent of that hybrid's."], "members": [{"member": "HCl", "r²SCAN+rVV10": 1.43, "CCSD(T) on a cluster": 1.81, "HSE06-D3(BJ)": 1.51, "rev-vdW-DF2": 1.45, "RPBE": 1.92, "ωB97M-V on a cluster": 1.69}, {"member": "HF", "r²SCAN+rVV10": 1.13, "CCSD(T) on a cluster": 1.51, "HSE06-D3(BJ)": 1.32, "rev-vdW-DF2": 1.19, "RPBE": 1.53, "ωB97M-V on a cluster": 1.37}, {"member": "H₂O", "r²SCAN+rVV10": 1.31, "CCSD(T) on a cluster": 1.63, "HSE06-D3(BJ)": 1.44, "rev-vdW-DF2": 1.33, "RPBE": 1.74, "ωB97M-V on a cluster": 1.5}], "agreement": {"margin": 0.03, "all methods but CCSD(T) on a cluster and RPBE and ωB97M-V on a cluster": {"on_each_member's_sign": {"agree": 3, "disagree": 0}, "on_each_pair's_order": {"agree": 3, "disagree": 0}}, "all methods": {"on_each_member's_sign": {"agree": 3, "disagree": 0}, "on_each_pair's_order": {"agree": 3, "disagree": 0}}, "HSE06-D3(BJ) against r²SCAN+rVV10": {"on_each_member's_sign": {"agree": 3, "disagree": 0}, "on_each_pair's_order": {"agree": 3, "disagree": 0}, "mean_difference": 0.133, "mean_absolute_difference_as_percent_of_the_mean_size": 10.3, "mean_absolute_difference_in_changes_between_members_as_percent_of_their_mean_size": 36.7}, "rev-vdW-DF2 against r²SCAN+rVV10": {"on_each_member's_sign": {"agree": 3, "disagree": 0}, "on_each_pair's_order": {"agree": 3, "disagree": 0}, "mean_difference": 0.0333, "mean_absolute_difference_as_percent_of_the_mean_size": 2.6, "mean_absolute_difference_in_changes_between_members_as_percent_of_their_mean_size": 13.3}, "CCSD(T) on a cluster against r²SCAN+rVV10": {"on_each_member's_sign": {"agree": 3, "disagree": 0}, "on_each_pair's_order": {"agree": 3, "disagree": 0}, "mean_difference": 0.36, "mean_absolute_difference_as_percent_of_the_mean_size": 27.9, "mean_absolute_difference_in_changes_between_members_as_percent_of_their_mean_size": 20.0}, "RPBE against r²SCAN+rVV10": {"on_each_member's_sign": {"agree": 3, "disagree": 0}, "on_each_pair's_order": {"agree": 3, "disagree": 0}, "mean_difference": 0.44, "mean_absolute_difference_as_percent_of_the_mean_size": 34.1, "mean_absolute_difference_in_changes_between_members_as_percent_of_their_mean_size": 30.0}, "ωB97M-V on a cluster against r²SCAN+rVV10": {"on_each_member's_sign": {"agree": 3, "disagree": 0}, "on_each_pair's_order": {"agree": 3, "disagree": 0}, "mean_difference": 0.23, "mean_absolute_difference_as_percent_of_the_mean_size": 17.8, "mean_absolute_difference_in_changes_between_members_as_percent_of_their_mean_size": 23.3}}}, {"quantity": "the adsorption energy, in eV", "methods_and_checks": ["Plane-wave PAW DFT on slabs in VASP 6.6.1, with no zero-point terms. A learned potential proposed the structures, r²SCAN+rVV10 converged them, and any other method is a single point on those. Where 17 saddles from the same search were set against experiments, mostly for small molecules on silicon and metals, r²SCAN+rVV10's energy from the gas was off by 0.38 eV on average (70% of their mean size), and too low in 16. Against seven measured activation energies of eliminations from silanes, halodisilanes and germanes in the gas, r²SCAN+rVV10 with zero-point terms was off by 0.18 eV on average (8%), and missed our mark on the changes between like reactions (0.28 eV off, or about 100% of their mean size). On those molecules ωB97M-V (7%) and CCSD(T) (5%) met our marks. The highest step of one atom's removal didn't predict the measured activation energies of eight whole etches of Si and SiO₂, and missed our mark. Three of those, all by halogens or their atoms, had a stage for which no path to a stable product was found, and the other five were off by 0.8 eV on average (about 80%). These checks, and any counts of repeated searches, are from calculations in our DFT code, another code. The quickest 26 of 28 steps that were searched afresh in both codes had the same sort of outcome, though in one a search found only a part of the path. Their r²SCAN+rVV10 barriers and other energies differed by a mean 0.018 eV (under 2%), and by at most 0.05 eV but for two reaction energies (0.13 and 0.28 eV), whose searches probably found different products. The other 2 weren't compared. RPBE has no dispersion term, so can put a state that dispersion binds, as it does a large adsorbed molecule, far too high. The methods' agreement is therefore also counted without it. A value “on a cluster” is a hybrid's on the slab, corrected to the named method on a cluster that is cut from it, and so isn't independent of that hybrid's."], "members": [{"member": "HCl", "r²SCAN+rVV10": -0.27, "CCSD(T) on a cluster": -0.23, "HSE06-D3(BJ)": -0.26, "rev-vdW-DF2": -0.25, "RPBE": 0.07, "ωB97M-V on a cluster": -0.23}, {"member": "HF", "r²SCAN+rVV10": -0.35, "CCSD(T) on a cluster": -0.23, "HSE06-D3(BJ)": -0.26, "rev-vdW-DF2": -0.29, "RPBE": -0.03, "ωB97M-V on a cluster": -0.25}, {"member": "H₂O", "r²SCAN+rVV10": -0.28, "CCSD(T) on a cluster": -0.19, "HSE06-D3(BJ)": -0.21, "rev-vdW-DF2": -0.23, "RPBE": 0.07, "ωB97M-V on a cluster": -0.19}], "agreement": {"margin": 0.03, "all methods but CCSD(T) on a cluster and RPBE and ωB97M-V on a cluster": {"on_each_member's_sign": {"agree": 3, "disagree": 0}, "on_each_pair's_order": {"agree": 1, "disagree": 0, "too_close_to_tell": 2}}, "all methods": {"on_each_member's_sign": {"agree": 0, "disagree": 2, "too_close_to_tell": 1}, "on_each_pair's_order": {"agree": 1, "disagree": 0, "too_close_to_tell": 2}}, "HSE06-D3(BJ) against r²SCAN+rVV10": {"on_each_member's_sign": {"agree": 3, "disagree": 0}, "on_each_pair's_order": {"agree": 1, "disagree": 0, "too_close_to_tell": 2}, "mean_difference": 0.0567, "mean_absolute_difference_as_percent_of_the_mean_size": 18.9, "mean_absolute_difference_in_changes_between_members_as_percent_of_their_mean_size": 100.0}, "rev-vdW-DF2 against r²SCAN+rVV10": {"on_each_member's_sign": {"agree": 3, "disagree": 0}, "on_each_pair's_order": {"agree": 2, "disagree": 0, "too_close_to_tell": 1}, "mean_difference": 0.0433, "mean_absolute_difference_as_percent_of_the_mean_size": 14.4, "mean_absolute_difference_in_changes_between_members_as_percent_of_their_mean_size": 50.0}, "CCSD(T) on a cluster against r²SCAN+rVV10": {"on_each_member's_sign": {"agree": 3, "disagree": 0}, "on_each_pair's_order": {"agree": 1, "disagree": 0, "too_close_to_tell": 2}, "mean_difference": 0.0833, "mean_absolute_difference_as_percent_of_the_mean_size": 27.8, "mean_absolute_difference_in_changes_between_members_as_percent_of_their_mean_size": 100.0}, "RPBE against r²SCAN+rVV10": {"on_each_member's_sign": {"agree": 0, "disagree": 2, "too_close_to_tell": 1}, "on_each_pair's_order": {"agree": 2, "disagree": 0, "too_close_to_tell": 1}, "mean_difference": 0.337, "mean_absolute_difference_as_percent_of_the_mean_size": 112.2, "mean_absolute_difference_in_changes_between_members_as_percent_of_their_mean_size": 37.5}, "ωB97M-V on a cluster against r²SCAN+rVV10": {"on_each_member's_sign": {"agree": 3, "disagree": 0}, "on_each_pair's_order": {"agree": 1, "disagree": 0, "too_close_to_tell": 2}, "mean_difference": 0.0767, "mean_absolute_difference_as_percent_of_the_mean_size": 25.6, "mean_absolute_difference_in_changes_between_members_as_percent_of_their_mean_size": 75.0}}}, {"quantity": "the reaction energy, in eV", "methods_and_checks": ["Plane-wave PAW DFT on slabs in VASP 6.6.1, with no zero-point terms. A learned potential proposed the structures, r²SCAN+rVV10 converged them, and any other method is a single point on those. Where 17 saddles from the same search were set against experiments, mostly for small molecules on silicon and metals, r²SCAN+rVV10's energy from the gas was off by 0.38 eV on average (70% of their mean size), and too low in 16. Against seven measured activation energies of eliminations from silanes, halodisilanes and germanes in the gas, r²SCAN+rVV10 with zero-point terms was off by 0.18 eV on average (8%), and missed our mark on the changes between like reactions (0.28 eV off, or about 100% of their mean size). On those molecules ωB97M-V (7%) and CCSD(T) (5%) met our marks. The highest step of one atom's removal didn't predict the measured activation energies of eight whole etches of Si and SiO₂, and missed our mark. Three of those, all by halogens or their atoms, had a stage for which no path to a stable product was found, and the other five were off by 0.8 eV on average (about 80%). These checks, and any counts of repeated searches, are from calculations in our DFT code, another code. The quickest 26 of 28 steps that were searched afresh in both codes had the same sort of outcome, though in one a search found only a part of the path. Their r²SCAN+rVV10 barriers and other energies differed by a mean 0.018 eV (under 2%), and by at most 0.05 eV but for two reaction energies (0.13 and 0.28 eV), whose searches probably found different products. The other 2 weren't compared. RPBE has no dispersion term, so can put a state that dispersion binds, as it does a large adsorbed molecule, far too high. The methods' agreement is therefore also counted without it. A value “on a cluster” is a hybrid's on the slab, corrected to the named method on a cluster that is cut from it, and so isn't independent of that hybrid's."], "members": [{"member": "HCl", "r²SCAN+rVV10": -0.96, "CCSD(T) on a cluster": -0.9, "HSE06-D3(BJ)": -0.9, "rev-vdW-DF2": -0.9, "RPBE": -0.7, "ωB97M-V on a cluster": -0.92}, {"member": "HF", "r²SCAN+rVV10": -1.5, "CCSD(T) on a cluster": -1.44, "HSE06-D3(BJ)": -1.33, "rev-vdW-DF2": -1.37, "RPBE": -1.24, "ωB97M-V on a cluster": -1.41}, {"member": "H₂O", "r²SCAN+rVV10": -1.08, "CCSD(T) on a cluster": -1.02, "HSE06-D3(BJ)": -0.94, "rev-vdW-DF2": -0.98, "RPBE": -0.78, "ωB97M-V on a cluster": -1.01}], "agreement": {"margin": 0.03, "all methods but CCSD(T) on a cluster and RPBE and ωB97M-V on a cluster": {"on_each_member's_sign": {"agree": 3, "disagree": 0}, "on_each_pair's_order": {"agree": 3, "disagree": 0}}, "all methods": {"on_each_member's_sign": {"agree": 3, "disagree": 0}, "on_each_pair's_order": {"agree": 3, "disagree": 0}}, "HSE06-D3(BJ) against r²SCAN+rVV10": {"on_each_member's_sign": {"agree": 3, "disagree": 0}, "on_each_pair's_order": {"agree": 3, "disagree": 0}, "mean_difference": 0.123, "mean_absolute_difference_as_percent_of_the_mean_size": 10.5, "mean_absolute_difference_in_changes_between_members_as_percent_of_their_mean_size": 20.4}, "rev-vdW-DF2 against r²SCAN+rVV10": {"on_each_member's_sign": {"agree": 3, "disagree": 0}, "on_each_pair's_order": {"agree": 3, "disagree": 0}, "mean_difference": 0.0967, "mean_absolute_difference_as_percent_of_the_mean_size": 8.2, "mean_absolute_difference_in_changes_between_members_as_percent_of_their_mean_size": 13.0}, "CCSD(T) on a cluster against r²SCAN+rVV10": {"on_each_member's_sign": {"agree": 3, "disagree": 0}, "on_each_pair's_order": {"agree": 3, "disagree": 0}, "mean_difference": 0.06, "mean_absolute_difference_as_percent_of_the_mean_size": 5.1, "mean_absolute_difference_in_changes_between_members_as_percent_of_their_mean_size": 0.0}, "RPBE against r²SCAN+rVV10": {"on_each_member's_sign": {"agree": 3, "disagree": 0}, "on_each_pair's_order": {"agree": 3, "disagree": 0}, "mean_difference": 0.273, "mean_absolute_difference_as_percent_of_the_mean_size": 23.2, "mean_absolute_difference_in_changes_between_members_as_percent_of_their_mean_size": 7.4}, "ωB97M-V on a cluster against r²SCAN+rVV10": {"on_each_member's_sign": {"agree": 3, "disagree": 0}, "on_each_pair's_order": {"agree": 3, "disagree": 0}, "mean_difference": 0.0667, "mean_absolute_difference_as_percent_of_the_mean_size": 5.6, "mean_absolute_difference_in_changes_between_members_as_percent_of_their_mean_size": 9.3}}}]}